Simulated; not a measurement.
{"material": "amorphous SiO₂/largely crystalline HfO₂ with an oxide layer of 50% Ga and 50% Zr", "family": "dipole layers between amorphous silica and largely crystalline hafnia", "design": {"dopant": "Zr", "codopant": "Ga", "share": 50}, "added_cations_1e14_per_cm2": {"Ga": 3.63, "Zr": 3.63}, "method": "Learned potentials made this structure. NEP89 quenched the two films, and PET-MAD relaxed them, and then, with every mass set to 25 u, melted the middle of the stack at 5000 K, held it at 3200 K for 4.5 ps, cooled it to 1400 K in 9 ps and then to 100 K, and relaxed it. r²SCAN in our DFT code at 500 eV (PAW, Γ point, dipole correction) then relaxed it for up to 12 steps, towards 0.12 eV/Å. Atoms tagged 0 stayed where the potentials put them, and those tagged 2 moved as one body. The undoped stacks' and crystalline oxides' values were calculated beforehand in our DFT code, with the same PAW files. A threshold shift is the vacuum step of a blank, which is the same stack with a layer of HfO₂, less this stack's.", "check_against_measurements": {"summary": "This method missed its check against measured shifts twice. At first, against the stack with no layer, only three of La, Al, Y, Mg and Sc had the right sign, where four were asked. The blank was brought in after that, and Ti, Ta, Sr and three lanthanides were tried, the last with Y standing in for them in the melt. Differences between layers were then 0.32 V off (root mean square), where 0.25 was allowed and predicting no change gives 0.44. Against the blank, ten of the 11 shifts were too negative, and two of the three measured as positive weren't reproduced. The most negative shift was about twice the largest reported for it, and for the four new elements with negative measured shifts, differences were no better than predicting none. So the check supports a large change's direction, and not its size. Most measured doses are unknown, and two values are inferred from abstracts. The other elements, and the gap, thickness and energy, are unchecked.", "properties": {"threshold shift": {"bar": "missed, with differences between layers 0.32 V off, where 0.25 was allowed and predicting no change gives 0.44, and two of three measured positive shifts not reproduced", "least_change_taken_as_resolved": "0.75 V"}}}, "limits": "There is no silicon channel, gate metal or fixed charge, and the layer was put at the interface by hand. The potentials have no explicit long-range electrostatics. PET-MAD's energies favour large dipoles more than r²SCAN's do, so it probably exaggerates differences between layers. The slab's free faces can set its gap. The melt's height is fixed by an assumed volume for each oxide, which the added thickness mostly repeats.", "zero_of_the_shifts": "The blank only adds HfO₂ to HfO₂, which should shift nothing, yet its vacuum step lies 0.26 ± 0.05 V from that of the stack with no layer, for an unknown cause. So the zero of these shifts is unsure by about that much, and those from the blank were mostly more negative than the measured ones.", "cells": 125, "threshold_shift_V": {"mean": 0.006, "standard_error": 0.062}, "added_thickness_angstrom": {"mean": 2.363, "standard_error": 0.023}, "slab_gap_r2SCAN_plus_HSE06_opening_eV": {"mean": 5.101, "standard_error": 0.034}, "energy_per_cation_from_crystalline_oxide_eV": {"mean": 0.39, "standard_error": 0.03}, "single_cells_shifts_V": [1.1, -0.24, -1.08, -1.01, -0.74, 1.96, -0.64, -0.37, 0.25, 0.85, -0.25, -0.0, -0.0, 0.11, -0.13, -0.95, -0.51, -0.28, 0.22, 1.49, -1.05, -0.48, -0.66, -0.83, -0.59, 1.14, -1.38, 0.47, 0.17, -0.73, -0.3, -0.76, -0.1, 0.3, 0.39, 0.52, 0.19, 0.01, -1.04, -0.68, 0.23, -0.09, -0.89, -0.03, 1.02, 0.4, 1.1, 0.46, 0.96, -0.84, -0.42, 0.35, 0.39, 0.18, 0.36, 0.56, 0.25, -0.46, -0.01, 0.31, 0.82, 0.57, -0.68, -0.15, 0.2, -1.06, 0.81, -0.54, 0.43, 1.1, 0.99, -0.58, -0.54, 0.08, 1.41, -0.12, -0.58, -0.12, -0.46, 0.84, 0.33, 0.27, 0.4, -1.0, -0.16, -0.09, 0.7, -0.33, 0.25, 0.49, 1.4, 0.33, -0.74, -0.96, 0.31, 0.64, -1.34, -0.41, -0.25, 1.0, -0.06, 0.96, 0.11, 0.31, 0.24, -1.26, -0.29, -0.71, -0.32, -0.13, 1.3, 0.08, -0.42, 0.51, 0.28, 0.42, -0.14, 0.89, 0.24, 0.52, -0.81, -1.75, -1.01, 0.46, -0.19], "report": "Means over 125 cells, each ± its standard error. Learned potentials melted, quenched and relaxed them, and r²SCAN relaxed their middles further.\nLeft out: 3 because the gap was under 0.2 eV.\nThreshold shift from the blank: +0.01 ± 0.06 V. Single cells scatter by 0.69 V, with quartiles of −0.51, −0.00 and +0.42 V.\nThat is a dipole of +0.00 ± 0.02 D for each added cation, counted positive where the hafnia's side is positive.\nFrom the stack with no layer, the shift would be +0.28 ± 0.07 V. The check against measurements didn't settle which zero is better.\nFormal ionic charges on the same atoms, with no electronic screening, would give −0.10 ± 0.31 V from the blank.\nIn 4 of the cells, HSE06 at fixed atoms moves the shift by −0.02 ± 0.02 V. That isn't included.\nNo measured shift was compared for Ga.\nNo measured shift was compared for Zr.\nGa: effective coordination number 4.1, with Ga–O bonds of 1.87 Å. Of its oxygens, 35% also bind Si and 56% Hf. Its depths have a standard deviation of 2.0 Å.\nZr: effective coordination number 5.0, with Zr–O bonds of 2.07 Å. Of its oxygens, 31% also bind Si and 62% Hf. Its depths have a standard deviation of 1.7 Å.\nAgainst the stack with no layer, Si–O–Si bridges change by −1.8 ± 0.2 a cell, and oxygens on just one Si by +3.7 ± 0.4. Against the blank, whose HfO₂ itself opens about two bridges, they change by +0.2 ± 0.2 and −0.4 ± 0.4.\nThickness added to the stack with no layer: +2.36 ± 0.02 Å. The melt was held 2.35 Å taller, by an assumed 32.4 Å³ for each added cation with its oxygen, so this thickness mostly repeats an input.\nGap of the whole slab: 5.10 ± 0.03 eV, against 5.09 in the blank. It is r²SCAN's mean of 3.99 eV, plus the 1.11 eV that HSE06 adds in 4 of the cells.\nIn r²SCAN the highest filled state lies 95% on O, with 25% in the two unmelted outer layers. In r²SCAN the lowest empty state lies 43% on O, 34% on Hf, 13% on Zr, 7% on Ga, with 40% in the two unmelted outer layers. A state's shares are as our DFT code divides it among the atoms, and another division would give other shares.\nEnergy to take in a cation from Ga₂O₃ (space group 12, relaxed in r²SCAN in VASP) and ZrO₂ (space group 14, relaxed in r²SCAN in VASP): +0.39 ± 0.03 eV. It includes what the fast quench leaves in the glass.\nr²SCAN's root mean square force on the melted atoms was 0.15 eV/Å before it relaxed them. The largest force left in a cell has a median of 0.09 eV/Å, and is at most 1.50.", "run_times": ["melt and quench of 2 cells with the learned potential PET-MAD, 64 runs (166 atoms): 2,154 to 4,766 s each on 4 vCPUs (AMD EPYC, Intel Xeon).", "r²SCAN relaxation in our DFT code, 128 runs (166 atoms): 99 to 749 s each on 16 vCPUs (AMD EPYC, Intel Xeon).", "HSE06 single point in our DFT code, 4 runs (166 atoms): 464 to 892 s each on 16 vCPUs (AMD EPYC, Intel Xeon)."]}